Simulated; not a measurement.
{"formula": "Y2Cr3O12", "space_group": "P-1", "property": "band gap", "method": {"name": "HSE06, without phonons or spin–orbit coupling, but for the values that name the coupling", "program": "dft", "known_error": "We have no test on chromates, and in our tests on 35 oxides of other early transition metals with wide gaps, HSE06 lay 1.0 eV above the measured edge of absorption on average."}, "notes": ["The chromate ion also absorbs light below this gap, by an excitation within the ion, so the gap is no edge of absorption.", "HSE06's band edges were sought on its k-mesh, at points where the ground state's bands lie at or near their edges, and where its own levels pointed to a narrower gap. So a place that symmetry doesn't fix is usually taken from those bands, and is only rough.", "Coordinates of k are in the reciprocal axes of the conventional cell."], "caution": "The crystal's structure or ground state is in some doubt; see the notes after the results.", "structure": {"cell": {"a": 5.032, "b": 6.747, "c": 14.05, "alpha": 84.35, "beta": 80.03, "gamma": 68.64}, "sites": [["Y", "2i", 0.1208, 0.2053, 0.0471], ["Y", "2i", 0.1371, 0.8696, 0.374], ["Cr", "2i", 0.3483, 0.9823, 0.7977], ["Cr", "2i", 0.3714, 0.6201, 0.1211], ["Cr", "2i", 0.4071, 0.2751, 0.4523], ["O", "2i", 0.1382, 0.0248, 0.9083], ["O", "2i", 0.1694, 0.5426, 0.0592], ["O", "2i", 0.2096, 0.2819, 0.5577], ["O", "2i", 0.1963, 0.6888, 0.2267], ["O", "2i", 0.1746, 0.9003, 0.7317], ["O", "2i", 0.3052, 0.1474, 0.3822], ["O", "2i", 0.2461, 0.86, 0.5315], ["O", "2i", 0.3256, 0.5694, 0.8695], ["O", "2i", 0.3362, 0.1862, 0.1803], ["O", "2i", 0.3728, 0.5131, 0.4072], ["O", "2i", 0.4033, 0.1876, 0.7427], ["O", "2i", 0.4477, 0.8235, 0.0574]], "relaxed_in": "r²SCAN", "starting_structure": "a calculated one from the Materials Project"}, "values": {"band_gap_eV": 3.3, "gap_type": "indirect", "valence_top_at": "near k = (0.32, 0.39, 0.41)", "conduction_bottom_at": "Γ", "least_direct_gap_eV": 3.35, "least_direct_gap_at": "Γ", "band_gap_with_spin_orbit_eV": 3.3}, "ground_state": {"method": "r²SCAN", "program": "dft", "energy_above_hull_meV_per_atom": 31, "band_gap_eV": 2.21, "magnetic_order": "none"}, "notes_on_the_results": {"notes": ["Spin–orbit coupling doesn't change the gap in r²SCAN on this structure, and so is taken not to change HSE06's.", "The remaining notes are on the crystal's structure and ground state.", "The crystal lies 31 meV per atom above another structure of this formula, one built by analogy with a form of Y₂Mo₃O₁₂, in space group Pba2."]}, "run_times": {"this_property": ["HSE06 single point with band energies (34 atoms, 30 k-points, bands at 8 k-points): 78 s on 32 vCPUs (Intel Xeon).", "r²SCAN+SOC single point with band energies (34 atoms, 24 k-points, with a search for the band edges over many further k-points): 41 s on 16 vCPUs (Intel Xeon).", "Together these used 53 vCPU-minutes.", "Of these, the runs added for a study of the band edges with spin–orbit coupling (methods run: r²SCAN+SOC) used 11 vCPU-minutes.", "A calculation may also rest on runs that weren't added for it."]}}